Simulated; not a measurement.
{"formula": "Mn2OF3", "space_group": "C2/m", "property": "band gap", "method": {"name": "HSE06, without phonons or spin–orbit coupling", "program": "dft", "known_error": "In our tests on 44 magnetic insulators of 3d metals, HSE06 missed the measured gap, mostly an edge of absorption, by 0.7 eV on average, and was usually too wide."}, "notes": ["HSE06's band edges were sought on its k-mesh, at points where the ground state's bands lie at or near their edges, and where its own levels pointed to a narrower gap. So a place that symmetry doesn't fix is usually taken from those bands, and is only rough.", "HSE06 can hold up moments and open a false gap in a compound that is really a metal, as many with one d electron or a mixed valence are.", "Coordinates of k are in the reciprocal axes of the conventional cell.", "The remaining notes are on the crystal's structure and ground state.", "r²SCAN+U can choose the wrong magnetic order, or give one to a crystal that really has none."], "caution": "The crystal's structure or ground state is in some doubt; see the notes after the results.", "structure": {"cell": {"a": 9.223, "b": 6.745, "c": 9.344, "beta": 94.65}, "sites": [["Mn", "2a", 0, 0, 0], ["Mn", "2d", 0, 0.5, 0.5], ["Mn", "4i", 0.1469, 0, 0.617], ["Mn", "4i", 0.2443, 0, 0.2645], ["Mn", "4i", 0.3884, 0, 0.8938], ["O", "4g", 0, 0.3139, 0], ["O", "4i", 0.2939, 0, 0.4742], ["F", "4h", 0, 0.1956, 0.5], ["F", "4i", 0.0147, 0, 0.2362], ["F", "4i", 0.2236, 0, 0.0438], ["F", "4i", 0.474, 0, 0.2806], ["F", "8j", 0.2323, 0.3122, 0.2308]], "relaxed_in": "r²SCAN+U (U = 1.7 eV on Mn)", "starting_structure": "a calculated one from the Materials Project"}, "values": {"band_gap_eV": 0.06, "gap_type": "direct", "valence_top_at": "near k = (0, 0.65, 0.5)", "conduction_bottom_at": "near k = (0, 0.65, 0.5)", "least_direct_gap_eV": 0.06, "sizes_of_the_largest_moments_within_atomic_spheres_μB": {"Mn": 4.18}}, "ground_state": {"method": "r²SCAN+U", "program": "dft", "energy_above_hull_meV_per_atom": 47, "band_gap_eV": 0.0, "magnetic_order": "ferrimagnetic", "kind_of_order_is_decided_in_this_method": false}, "notes_on_the_results": {"notes": ["Both edges belong to the majority spin.", "The remaining notes are on the crystal's structure and ground state.", "Another structure of this formula, one from the Materials Project in space group Imma, lies 16 meV per atom below the crystal.", "The magnetic order is undecided, since the lowest states are too close to rank with confidence.", "In its magnetic order, a distortion shifts atoms by up to 0.02 Å, which is averaged out in the structure that is given.", "The ground state's Fermi level lies about 0.2 eV below a gap of about 0.6 eV, with 1 hole between them for every 24 atoms.", "The crystal comes out as a metal with its U, which suits insulators: a U favours moments, and an order of charges or orbitals that would open a gap can be missed."]}, "run_times": {"this_property": ["HSE06 single point with band energies, 3 runs (24 atoms, 63 k-points, spin-polarised): from 4.8 min (bands at 8 k-points) to 6.9 min (bands at 17 k-points) on 16 vCPUs (Intel Xeon), summing to 18 min.", "HSE06 single point with band energies (24 atoms, 63 k-points, bands at 8 k-points, spin-polarised): 3.0 min on 32 vCPUs (Intel Xeon).", "PBEsol+U single point, 2 runs (24 atoms, 16 k-points, spin-polarised): 21 to 23 s each on 4 vCPUs (Intel Xeon).", "PBEsol+U search for the lowest filling of the orbitals (24 atoms, 16 k-points, spin-polarised, light settings): 39 s on 4 vCPUs (Intel Xeon).", "Together these used 6.5 vCPU-hours."]}}